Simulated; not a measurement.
{"formula": "TlScS2", "space_group": "P6_3/mmc", "property": "Bader charges", "method": {"name": "r²SCAN, with Bader's analysis of the density", "program": "our DFT code", "known_error": "In our tests on over 100 crystals, our DFT code's and VASP's mean charges of an element differed by 0.01 e in the median, and by about 0.3 e at most, in perchlorates, where our DFT code's match a calculation with all the electrons."}, "notes": ["A Bader charge is not an oxidation state: in a salt it's usually smaller, and in an alloy it also counts how the atoms share the space.", "Our own script averages the atoms' charges, and gives any maximum of the density on a bond between two like atoms of a non-metal or metalloid to those atoms.", "The values leave out spin–orbit coupling.", "The remaining notes are on the crystal's structure and ground state.", "With spin–orbit coupling a gap in r²SCAN is usually too narrow, so it needn't be nearer the real one than the gap without."], "caution": "The crystal's structure or ground state is in some doubt; see the notes after the results.", "structure": {"cell": {"a": 3.785, "c": 14.961}, "sites": [["Tl", "2c", "1/3", "2/3", 0.25], ["Sc", "2a", 0, 0, 0], ["S", "4f", "1/3", "2/3", 0.5945]], "relaxed_in": "r²SCAN", "starting_structure": "a calculated one from the Materials Project"}, "values": {"mean_charges_e": {"Tl": 0.62, "Sc": 1.88, "S": -1.25}, "mean_basin_volumes_Å3": {"Tl": 27.8, "Sc": 10.2, "S": 27.4}}, "ground_state": {"method": "r²SCAN", "program": "our DFT code", "energy_above_hull_meV_per_atom": 0, "magnetic_order": "none"}, "notes_on_the_results": {"notes": ["The remaining notes are on the crystal's structure and ground state.", "Without spin–orbit coupling, a narrow gap in r²SCAN of a compound of Sb, Te, Hg or Tl can be too wide as well as too narrow."]}, "run_times": {"this_property": ["Our DFT code, r²SCAN single point with Bader charges (8 atoms, 300 k-points): 7 s on 4 vCPUs (AMD EPYC)."]}}